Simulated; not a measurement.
{"formula": "BiGaCrO6", "space_group": "P4_2nm", "property": "altermagnetism and spin splitting", "method": {"name": "r²SCAN", "program": "dft", "known_error": "Its classing of a given order agreed with a second analysis for all 137 antiferromagnets in our tests, so it is as sure as the calculated order and structure."}, "notes": ["The values leave out spin–orbit coupling.", "The remaining notes are on the crystal's structure and ground state.", "r²SCAN can choose the wrong magnetic order, or give one to a crystal that really has none."], "caution": "The crystal's structure or ground state is in some doubt; see the notes after the results.", "structure": {"cell": {"a": 4.605, "c": 9.289}, "sites": [["Bi", "2a", 0, 0, 0], ["Ga", "2a", 0, 0, 0.3336], ["Cr", "2a", 0, 0, 0.668], ["O", "4c", 0.1806, 0.1806, 0.5037], ["O", "4c", 0.1982, 0.1982, 0.8202], ["O", "4c", 0.209, 0.209, 0.1752]], "relaxed_in": "r²SCAN", "starting_structure": "a calculated one from the Alexandria database"}, "values": {"is_altermagnet": false, "largest_spin_moment_within_a_sphere_μB": 1.66, "best_other_order_less_best_altermagnet_meV_per_magnetic_atom": -5.1}, "ground_state": {"method": "r²SCAN", "program": "dft", "energy_above_hull_meV_per_atom": 157, "magnetic_order": "antiferromagnetic"}, "notes_on_the_results": {"notes": ["In the calculated order, spins are opposed in all of the Cr–Cr pairs at 4.60 Å and in half at 5.67 Å. The real crystal's pattern can be another.", "It isn't an altermagnet, since a translation takes one spin's atoms to the other's, which makes the two spins' bands the same at every k-point. Of the orders that were searched, the best altermagnet lies 5.1 meV per Cr higher.", "The remaining notes are on the crystal's structure and ground state.", "The ground state's band edges weren't searched for again with spin–orbit coupling, so its gap with that may be too wide.", "Without a U, the gap in r²SCAN of a compound with moments on an open d shell can be several times too narrow."]}}